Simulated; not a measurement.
{"material": "amorphous SiO₂/largely crystalline HfO₂ with an oxide layer of 75% Nb and 25% Zr", "family": "dipole layers between amorphous silica and largely crystalline hafnia", "design": {"dopant": "Nb", "codopant": "Zr", "share": 25}, "added_cations_1e14_per_cm2": {"Nb": 5.44, "Zr": 1.81}, "method": "Learned potentials made this structure. NEP89 quenched the two films, and PET-MAD relaxed them, and then, with every mass set to 25 u, melted the middle of the stack at 5000 K, held it at 3200 K for 4.5 ps, cooled it to 1400 K in 9 ps and then to 100 K, and relaxed it. r²SCAN at 500 eV (PAW, Γ point, dipole correction) then relaxed it for up to 12 steps, towards 0.12 eV/Å. Atoms tagged 0 stayed where the potentials put them, and those tagged 2 moved as one body. The undoped stacks' and crystalline oxides' values were calculated beforehand in the DFT code, with the same PAW files. A threshold shift is the vacuum step of a blank, which is the same stack with a layer of HfO₂, less this stack's.", "check_against_measurements": "This method missed its check: for six elements, differences between mean shifts were 0.32 V off, where 0.25 was allowed and predicting no change gives 0.44. That supports a large change's direction, and not its size. The other quantities are unchecked. No measured shift was compared for Nb. No measured shift was compared for Zr.", "limits": "There is no silicon channel, gate metal or fixed charge, and the layer was put at the interface by hand. The potentials have no explicit long-range electrostatics. PET-MAD's energies favour large dipoles more than r²SCAN's do, so it probably exaggerates differences between layers. The slab's free faces can set its gap. The melt's height is fixed by an assumed volume for each oxide, which the added thickness mostly repeats.", "note": "This is one small glass. Its step scatters from glass to glass by 0.6 to 1.2 V, depending on the layer, so only the mean of many is a prediction. A state's shares are as the DFT code divides it among the atoms, and another division would give other shares.", "zero_of_the_shifts": "The blank only adds HfO₂ to HfO₂, which should shift nothing, yet its vacuum step lies 0.26 ± 0.05 V from that of the stack with no layer, for an unknown cause. So the zero of these shifts is unsure by about that much, and those from the blank were mostly more negative than the measured ones. This layer's mean shift is negative from the blank and positive from the stack with no layer, so the calculation doesn't show which way it moves a threshold.", "threshold_shift_of_all_cells_V": {"mean": -0.156, "standard_error": 0.06, "cells": 126, "mean_from_the_stack_with_no_layer": 0.112}, "r2SCAN": {"vacuum_step_hafnia_less_silica_eV": -0.712, "slab_gap_eV": 2.86, "highest_filled_state_shares": {"O": 0.94, "Si": 0.01, "Hf": 0.03, "Nb": 0.0, "Zr": 0.02}, "lowest_empty_state_shares": {"O": 0.33, "Si": 0.0, "Hf": 0.01, "Nb": 0.64, "Zr": 0.02}, "threshold_shift_V": -0.254, "largest_force_left_eV_per_angstrom": 0.12, "dopants": {"Nb": {"effective_coordination_number": 4.6, "oxygen_bond_angstrom": 1.908, "share_of_its_oxygens_on_Si": 0.23, "share_of_its_oxygens_on_Hf": 0.54}, "Zr": {"effective_coordination_number": 5.99, "oxygen_bond_angstrom": 2.121, "share_of_its_oxygens_on_Si": 0.38, "share_of_its_oxygens_on_Hf": 0.38}}, "Si_O_Si_bridges": 43, "oxygens_on_one_Si": 10, "O_O_bonds": 0}, "HSE06_on_that_structure": {"vacuum_step_hafnia_less_silica_eV": -0.763, "slab_gap_eV": 3.955}, "structure_from_the_learned_potentials": {"cell_angstrom": [10.5, 10.5, 30.0], "elements": "O Si Si Si O O O Si O O O O O O O Si O O Si Si O O Si O O Si O O Si O Si O Si O Si O O O Si O O O O O Si Si O O O Si O O O O Si O O Si O O O O O Si O Si O Si Si Si O O O O Hf O O O Hf Hf O Hf O Hf Hf O O Hf O O O O Hf O O O O Hf Hf O O O Hf O O Hf O O O O Hf O Hf Hf O O Hf Hf Hf O O O O O O O O O Hf O O Hf Hf Hf Hf O O O O Hf O O O O O O O Nb Nb Zr O O Nb Nb O O O Nb Nb O O O O O O O O Zr O O O", "tags": "000101011001010100111011011100010111100000010000100101010111101011000101121212111112222212121112122222221121222112121211212212111121221211222111111111111111111111111111111", "positions_angstrom": [[7.743, 0.365, 5.779], [9.655, 6.299, 8.397], [7.18, 1.645, 6.654], [8.173, 7.22, 10.985], [1.966, 5.513, 5.981], [2.558, 3.968, 9.92], [10.245, 7.582, 7.612], [2.553, 9.189, 10.497], [2.202, 0.196, 11.02], [6.762, 8.245, 5.584], [7.498, 1.3, 8.232], [10.053, 0.173, 10.685], [8.402, 5.485, 7.747], [8.018, 3.68, 17.071], [0.429, 5.288, 8.319], [8.216, 2.005, 13.358], [3.124, 0.401, 7.005], [3.268, 7.054, 7.743], [9.497, 0.857, 16.132], [1.538, 3.868, 11.206], [6.651, 7.703, 10.777], [9.973, 4.476, 6.027], [5.07, 7.446, 11.114], [5.052, 7.06, 12.714], [5.882, 6.712, 7.572], [8.852, 6.475, 14.524], [8.928, 8.556, 11.701], [7.414, 10.232, 10.317], [1.796, 0.036, 7.875], [5.55, 1.588, 6.454], [4.544, 6.226, 8.33], [1.463, 8.149, 11.133], [3.195, 3.532, 8.421], [9.112, 6.998, 9.716], [9.305, 4.672, 12.212], [8.089, 0.813, 16.985], [7.394, 6.883, 13.926], [1.057, 1.199, 8.769], [6.973, 10.341, 8.781], [4.412, 6.795, 5.445], [4.245, 4.676, 7.947], [9.366, 8.758, 5.593], [4.045, 2.17, 8.53], [3.044, 8.68, 15.53], [7.913, 9.271, 6.173], [8.308, 4.665, 6.35], [7.144, 5.593, 5.546], [2.264, 9.379, 8.92], [8.886, 6.156, 16.071], [2.872, 6.86, 6.165], [5.365, 10.351, 8.423], [4.638, 6.376, 9.957], [7.734, 9.245, 7.822], [4.066, 8.718, 10.887], [6.051, 6.814, 5.96], [0.856, 2.407, 11.123], [7.751, 3.126, 6.324], [8.674, 10.168, 11.332], [5.541, 2.44, 18.69], [5.691, 8.878, 14.587], [0.352, 1.5, 16.735], [1.903, 3.441, 7.409], [8.207, 5.737, 11.639], [0.908, 4.65, 6.886], [0.164, 4.816, 11.312], [5.862, 7.304, 14.135], [0.64, 10.018, 6.904], [0.274, 8.526, 6.413], [4.538, 0.976, 7.572], [0.926, 1.003, 10.398], [1.712, 7.989, 5.775], [8.323, 0.553, 12.635], [3.119, 5.234, 15.291], [2.207, 5.776, 22.734], [4.593, 2.207, 20.474], [10.18, 2.281, 22.527], [3.612, 0.429, 20.647], [2.208, 9.277, 22.737], [9.825, 2.365, 20.414], [1.798, 7.453, 18.797], [0.142, 3.214, 18.715], [9.747, 5.848, 20.458], [8.689, 4.058, 20.768], [3.674, 9.275, 24.134], [6.338, 0.532, 23.032], [7.453, 2.283, 22.735], [4.925, 5.781, 22.55], [6.338, 7.53, 23.033], [8.131, 2.186, 19.208], [4.968, 0.529, 24.507], [8.83, 0.43, 20.65], [7.784, 4.032, 24.551], [9.851, 9.141, 20.386], [10.177, 10.123, 15.383], [0.789, 4.036, 20.981], [7.45, 9.282, 22.738], [2.862, 2.521, 15.553], [3.673, 2.275, 24.134], [8.93, 2.28, 24.115], [10.223, 7.531, 24.482], [7.782, 0.533, 24.55], [10.179, 5.78, 22.527], [3.672, 5.775, 24.132], [4.925, 9.281, 22.551], [0.841, 7.504, 20.746], [3.98, 2.266, 17.249], [2.525, 7.525, 24.551], [1.29, 9.765, 13.502], [2.526, 4.026, 24.55], [4.969, 7.527, 24.508], [1.094, 0.526, 23.015], [5.625, 5.385, 18.537], [9.736, 4.8, 17.266], [1.094, 4.025, 23.012], [0.872, 0.667, 20.693], [2.525, 0.525, 24.555], [1.962, 4.117, 19.334], [8.93, 5.779, 24.115], [7.278, 3.993, 19.169], [0.627, 4.454, 15.763], [10.224, 4.027, 24.483], [8.772, 7.515, 20.732], [10.221, 0.53, 24.483], [4.969, 4.029, 24.509], [6.048, 4.035, 20.85], [4.926, 2.282, 22.552], [2.825, 2.123, 18.98], [2.922, 6.049, 19.772], [2.169, 0.156, 19.205], [0.737, 9.246, 18.807], [2.208, 2.274, 22.737], [4.725, 5.657, 20.46], [1.093, 7.526, 23.013], [8.929, 9.28, 24.115], [4.942, 9.348, 20.354], [7.452, 5.781, 22.736], [8.53, 5.527, 18.78], [3.534, 3.883, 20.694], [7.784, 7.53, 24.549], [6.338, 4.031, 23.033], [10.179, 9.28, 22.527], [2.232, 4.106, 12.664], [5.895, 9.857, 18.672], [6.177, 0.559, 20.845], [5.447, 1.009, 16.279], [6.756, 2.417, 13.906], [8.878, 1.892, 14.899], [4.447, 10.024, 15.501], [1.809, 3.691, 14.544], [6.954, 2.388, 15.925], [5.387, 6.465, 15.442], [9.476, 5.166, 13.74], [4.627, 5.379, 16.848], [7.515, 0.3, 19.08], [0.918, 2.126, 14.051], [3.41, 6.826, 17.342], [5.336, 3.661, 16.25], [0.688, 8.224, 12.911], [2.289, 6.965, 15.639], [3.024, 0.341, 17.003], [8.538, 9.351, 18.787], [3.244, 8.869, 19.304], [8.805, 3.126, 12.335], [1.802, 6.994, 13.733], [5.603, 7.479, 20.815], [0.582, 5.699, 18.761], [0.95, 7.265, 16.799], [1.526, 0.598, 15.231], [3.6, 0.384, 14.247], [3.272, 4.193, 17.679], [9.768, 7.718, 14.046]]}, "structure_after_r2SCAN": {"cell_angstrom": [10.5, 10.5, 30.0], "elements": "O Si Si Si O O O Si O O O O O O O Si O O Si Si O O Si O O Si O O Si O Si O Si O Si O O O Si O O O O O Si Si O O O Si O O O O Si O O Si O O O O O Si O Si O Si Si Si O O O O Hf O O O Hf Hf O Hf O Hf Hf O O Hf O O O O Hf O O O O Hf Hf O O O Hf O O Hf O O O O Hf O Hf Hf O O Hf Hf Hf O O O O O O O O O Hf O O Hf Hf Hf Hf O O O O Hf O O O O O O O Nb Nb Zr O O Nb Nb O O O Nb Nb O O O O O O O O Zr O O O", "tags": "000101011001010100111011011100010111100000010000100101010111101011000101121212111112222212121112122222221121222112121211212212111121221211222111111111111111111111111111111", "positions_angstrom": [[7.743, 0.365, 5.779], [9.655, 6.299, 8.397], [7.18, 1.645, 6.654], [8.152, 7.187, 10.964], [1.966, 5.513, 5.981], [2.556, 3.955, 9.898], [10.245, 7.582, 7.612], [2.565, 9.17, 10.49], [2.209, 0.175, 11.015], [6.762, 8.245, 5.584], [7.498, 1.3, 8.232], [10.071, 0.104, 10.658], [8.402, 5.485, 7.747], [8.054, 3.563, 16.972], [0.429, 5.288, 8.319], [8.248, 1.967, 13.286], [3.124, 0.401, 7.005], [3.268, 7.054, 7.743], [9.528, 0.762, 16.012], [1.515, 3.844, 11.156], [6.642, 7.685, 10.731], [9.973, 4.476, 6.027], [5.07, 7.424, 11.092], [5.075, 6.976, 12.663], [5.882, 6.712, 7.572], [8.889, 6.417, 14.461], [8.906, 8.508, 11.688], [7.422, 10.211, 10.306], [1.796, 0.036, 7.875], [5.55, 1.588, 6.454], [4.544, 6.226, 8.33], [1.482, 8.097, 11.06], [3.195, 3.532, 8.421], [9.105, 7.007, 9.7], [9.292, 4.629, 12.123], [8.121, 0.699, 16.858], [7.439, 6.824, 13.843], [1.057, 1.199, 8.769], [6.973, 10.341, 8.781], [4.412, 6.795, 5.445], [4.245, 4.676, 7.947], [9.366, 8.758, 5.593], [4.045, 2.17, 8.53], [3.039, 8.614, 15.449], [7.913, 9.271, 6.173], [8.308, 4.665, 6.35], [7.144, 5.593, 5.546], [2.264, 9.379, 8.92], [8.903, 6.055, 15.995], [2.872, 6.86, 6.165], [5.365, 10.351, 8.423], [4.622, 6.358, 9.945], [7.734, 9.245, 7.822], [4.082, 8.708, 10.88], [6.051, 6.814, 5.96], [0.839, 2.38, 11.096], [7.751, 3.126, 6.324], [8.689, 10.114, 11.308], [5.574, 2.323, 18.568], [5.734, 8.778, 14.516], [0.39, 1.382, 16.629], [1.903, 3.441, 7.409], [8.175, 5.676, 11.554], [0.908, 4.65, 6.886], [0.141, 4.786, 11.214], [5.904, 7.218, 14.069], [0.64, 10.018, 6.904], [0.274, 8.526, 6.413], [4.538, 0.976, 7.572], [0.928, 0.969, 10.391], [1.712, 7.989, 5.775], [8.353, 0.5, 12.604], [3.137, 5.13, 15.202], [2.251, 5.621, 22.606], [4.635, 2.075, 20.356], [10.224, 2.126, 22.4], [3.666, 0.292, 20.514], [2.252, 9.122, 22.609], [9.86, 2.225, 20.289], [1.841, 7.321, 18.682], [0.175, 3.079, 18.59], [9.788, 5.71, 20.345], [8.722, 3.91, 20.649], [3.717, 9.12, 24.006], [6.382, 0.377, 22.904], [7.497, 2.129, 22.607], [4.969, 5.627, 22.422], [6.382, 7.375, 22.905], [8.165, 2.041, 19.082], [5.012, 0.374, 24.379], [8.859, 0.277, 20.527], [7.828, 3.877, 24.423], [9.894, 9.003, 20.259], [10.194, 10.043, 15.237], [0.823, 3.878, 20.854], [7.494, 9.127, 22.61], [2.901, 2.414, 15.44], [3.717, 2.12, 24.006], [8.974, 2.126, 23.987], [10.266, 7.376, 24.354], [7.826, 0.378, 24.422], [10.223, 5.625, 22.399], [3.716, 5.621, 24.004], [4.969, 9.126, 22.423], [0.878, 7.356, 20.617], [4.003, 2.162, 17.136], [2.569, 7.37, 24.423], [1.354, 9.674, 13.418], [2.569, 3.871, 24.422], [5.013, 7.372, 24.38], [1.137, 0.371, 22.887], [5.661, 5.251, 18.423], [9.766, 4.686, 17.168], [1.137, 3.87, 22.885], [0.914, 0.529, 20.57], [2.569, 0.37, 24.427], [2.004, 3.989, 19.227], [8.974, 5.624, 23.987], [7.318, 3.852, 19.059], [0.641, 4.347, 15.65], [10.268, 3.872, 24.355], [8.815, 7.381, 20.608], [10.265, 0.375, 24.355], [5.013, 3.874, 24.381], [6.08, 3.886, 20.726], [4.97, 2.127, 22.424], [2.862, 2.001, 18.866], [2.97, 5.918, 19.648], [2.221, 0.024, 19.089], [0.792, 9.116, 18.693], [2.252, 2.119, 22.609], [4.764, 5.517, 20.346], [1.137, 7.372, 22.885], [8.973, 9.125, 23.987], [4.986, 9.2, 20.224], [7.496, 5.626, 22.608], [8.567, 5.394, 18.681], [3.574, 3.75, 20.576], [7.827, 7.375, 24.421], [6.382, 3.876, 22.905], [10.222, 9.125, 22.4], [2.224, 4.091, 12.592], [5.937, 9.714, 18.541], [6.224, 0.409, 20.713], [5.467, 0.917, 16.163], [6.786, 2.376, 13.824], [8.918, 1.844, 14.817], [4.478, 9.921, 15.408], [1.841, 3.602, 14.456], [6.978, 2.289, 15.834], [5.418, 6.336, 15.336], [9.496, 5.124, 13.64], [4.658, 5.263, 16.748], [7.561, 0.153, 18.954], [0.958, 2.034, 13.932], [3.466, 6.74, 17.226], [5.369, 3.559, 16.143], [0.721, 8.144, 12.843], [2.33, 6.874, 15.538], [3.057, 0.237, 16.904], [8.594, 9.217, 18.636], [3.285, 8.728, 19.195], [8.808, 3.083, 12.244], [1.86, 6.923, 13.635], [5.651, 7.331, 20.681], [0.626, 5.564, 18.642], [0.976, 7.144, 16.684], [1.564, 0.516, 15.124], [3.662, 0.287, 14.142], [3.302, 4.086, 17.562], [9.819, 7.652, 14.006]]}, "run_times": ["melt and quench of 2 cells with the learned potential PET-MAD, 64 runs (171 atoms): 4,089 to 6,558 s each on 4 vCPUs (AMD EPYC).", "r²SCAN relaxation, 128 runs (171 atoms): 105 to 1,025 s each on 16 vCPUs (AMD EPYC, Intel Xeon).", "HSE06 single point, 4 runs (171 atoms): 503 to 756 s each on 16 vCPUs (AMD EPYC)."]}